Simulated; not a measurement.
{"formula": "ZnWN2", "space_group": "P6_3mc", "property": "shifts of the vibrations at Γ with pressure", "method": {"name": "harmonic modes at Γ, from force constants by perturbation theory in r²SCAN, in cells with 2% less and more volume, with the shape and atoms relaxed", "program": "The DFT code, with our own scripts for the modes and their slopes", "known_error": "In our only test on a metal, Sb, the slope was nearly twice the measured one, while in 14 insulators without moments, half of 62 measured slopes, all under 10 cm⁻¹ per GPa, were met within 0.4."}, "notes": ["A Grüneisen parameter is −d ln ν/d ln V, and a slope is that times the frequency over the bulk modulus, both at zero pressure and 0 K.", "In our tests, two codes' Grüneisen parameters differed by up to 0.15 for lines above 170 cm⁻¹, and mostly by up to 0.4 for those from 90 to 150, and none under 90 was compared. For a line near 90 cm⁻¹ that pressure softens fast, they were −5.9 and −4.4.", "In our tests on 20 non-magnetic metals in r²SCAN, 1.5 times the k-points along each axis changed the highest line's Grüneisen parameter by 3% or less in 18, and by 10 and 14% in the other two.", "The k-points can move a metal's low modes far: in our tests a denser mesh raised one by half in one metal, and made a large imaginary one real in another.", "The values leave out spin–orbit coupling."], "caution": "Some of these results are doubtful; see the notes after them.", "values": {"highest_mode_slope_cm-1_per_GPa": 4.8, "highest_mode_gruneisen_parameter": 1.48, "least_gruneisen_parameter_of_modes_from_50_cm-1": -3.4, "modes": [{"frequency_cm-1": 50, "symmetry": "E2", "allowed_in": "Raman", "gruneisen_parameter": -3.4, "slope_cm-1_per_GPa": -0.6, "kinetic_energy_and_motion": "W 59%, Zn 33%"}, {"frequency_cm-1": 77, "symmetry": "E2", "allowed_in": "Raman", "gruneisen_parameter": 4.5, "slope_cm-1_per_GPa": 1.3, "kinetic_energy_and_motion": "Zn 67%, W 31%"}, {"frequency_cm-1": 78, "symmetry": "E1", "allowed_in": "Raman and infrared", "gruneisen_parameter": 2.5, "slope_cm-1_per_GPa": 0.7, "kinetic_energy_and_motion": "Zn 76%, W 22%"}, {"frequency_cm-1": 173, "symmetry": "B1", "allowed_in": "neither Raman nor infrared", "gruneisen_parameter": 1.62, "slope_cm-1_per_GPa": 1.1, "kinetic_energy_and_motion": "W 92%"}, {"frequency_cm-1": 295, "symmetry": "B1", "allowed_in": "neither Raman nor infrared", "gruneisen_parameter": 1.35, "slope_cm-1_per_GPa": 1.5, "kinetic_energy_and_motion": "Zn 96%"}, {"frequency_cm-1": 330, "symmetry": "A1", "allowed_in": "Raman and infrared", "gruneisen_parameter": 1.67, "slope_cm-1_per_GPa": 2.0, "kinetic_energy_and_motion": "Zn 74%, W 25%"}, {"frequency_cm-1": 503, "symmetry": "E2", "allowed_in": "Raman", "gruneisen_parameter": 1.34, "slope_cm-1_per_GPa": 2.5, "kinetic_energy_and_motion": "N 100%; stretches Zn–N"}, {"frequency_cm-1": 513, "symmetry": "E1", "allowed_in": "Raman and infrared", "gruneisen_parameter": 1.38, "slope_cm-1_per_GPa": 2.6, "kinetic_energy_and_motion": "N 100%; stretches Zn–N"}, {"frequency_cm-1": 543, "symmetry": "E1", "allowed_in": "Raman and infrared", "gruneisen_parameter": 1.15, "slope_cm-1_per_GPa": 2.3, "kinetic_energy_and_motion": "N 88%"}, {"frequency_cm-1": 548, "symmetry": "E2", "allowed_in": "Raman", "gruneisen_parameter": 1.18, "slope_cm-1_per_GPa": 2.4, "kinetic_energy_and_motion": "N 89%"}, {"frequency_cm-1": 643, "symmetry": "A1", "allowed_in": "Raman and infrared", "gruneisen_parameter": 1.41, "slope_cm-1_per_GPa": 3.4, "kinetic_energy_and_motion": "N 93%; stretches Zn–N"}, {"frequency_cm-1": 680, "symmetry": "B1", "allowed_in": "neither Raman nor infrared", "gruneisen_parameter": 1.36, "slope_cm-1_per_GPa": 3.4, "kinetic_energy_and_motion": "N 94%; stretches Zn–N"}, {"frequency_cm-1": 860, "symmetry": "A1", "allowed_in": "Raman and infrared", "gruneisen_parameter": 1.51, "slope_cm-1_per_GPa": 4.8, "kinetic_energy_and_motion": "N 96%; stretches Zn–N"}, {"frequency_cm-1": 873, "symmetry": "B1", "allowed_in": "neither Raman nor infrared", "gruneisen_parameter": 1.48, "slope_cm-1_per_GPa": 4.8, "kinetic_energy_and_motion": "N 94%; stretches Zn–N"}], "bulk_modulus_GPa": 268, "percent_change_of_axes_for_1_percent_of_volume": {"a": 0.36, "c": 0.27}}, "structure": {"cell": {"a": 2.917, "c": 11.454}, "sites": [["Zn", "2b", "1/3", "2/3", 0], ["W", "2b", "1/3", "2/3", 0.23], ["N", "2b", "1/3", "2/3", 0.6132], ["N", "2b", "1/3", "2/3", 0.8362]], "relaxed_in": "r²SCAN", "starting_structure": "a guess, made by putting other elements into another crystal's structure, and relaxing or resizing it with learned potentials"}, "ground_state": {"method": "r²SCAN", "program": "dft", "energy_above_hull_meV_per_atom": 12, "magnetic_order": "none"}, "notes_on_the_results": {"notes": ["If it's really a metal, free electrons largely hide the infrared lines.", "A separate calculation of its harmonic spectrum, by frozen waves, found no imaginary mode at its own wavevectors.", "The remaining notes are on the crystal's structure and ground state.", "The ground state's bands, in r²SCAN, touch or overlap only slightly, and that functional can close a real gap."]}, "run_times": {"this_property": ["r²SCAN relaxation in a fixed cell, 5 runs (8 atoms, 1,445 k-points): from 6 s (2 steps) to 13 s (4 steps) on 16 vCPUs (AMD EPYC), summing to 48 s.", "r²SCAN DFPT Γ-point phonons with their ground state, 3 runs (8 atoms, 1,445 k-points): 4.2 to 5.5 min each on 16 vCPUs (AMD EPYC), summing to 14 min.", "Together these used 4.1 vCPU-hours."]}}